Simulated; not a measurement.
{"series": "Knocking F, kicked with any ligands of its own, off bare MgO(100), along the normal, after a modification (O replaced by 2 F)", "what_changes": "the coverage, and with it the site", "about": "These values are gathered from the members' own records, and the series may have further members that aren't given here. A pair of members is compared in the methods that have both. The methods disagree on it if two put it in opposite orders, each by more than any stated margin, and it's otherwise too close to tell if one is within that margin. Signs are counted likewise. A percentage is null where the mean size is within the margin. Agreement between methods doesn't show that they're right.", "quantities": [{"quantity": "the least kick that takes it off, in eV", "methods_and_checks": ["Molecular dynamics in r²SCAN in VASP, on few k-points, with each threshold found to within 3%. Where surfaces are compared, each has one site, chosen for its few bonds to the host, and beside a foreign atom if any is. It needn't be the easiest site. A group's atoms all get the same velocity, and the threshold for a recoil of just one of them could be quite different. A sample was searched again in other functionals. Three thresholds in r²SCAN were checked against electron-beam damage. A threshold's largest part is the energy to free an atom, which was checked by 24 elements' cohesive energies, without zero-point or spin–orbit terms. In r²SCAN those are a mean of 0.36 eV (6%) off, and the differences between elements 0.51 eV (25%), of which 94% have the right sign. The three thresholds meet the marks that were set beforehand, and those differences miss theirs, of 20%. Neither check has a surface of this sort, so it's unchecked."], "members": [{"member": "1 in the cell, or 0.7 per nm²: F from atom 95, with 2 bonds to Mg", "note": "Its own record lists doubts.", "r²SCAN": 7.11}, {"member": "8 in the cell, or 5.7 per nm²: F from atom 67, with 3 bonds to Mg", "note": "Its own record lists doubts.", "r²SCAN": 9.9}]}, {"quantity": "the frozen removal energy, in eV", "methods_and_checks": ["In VASP, on few k-points. The energy to take the kicked atoms far away with every atom frozen, theirs and the slab's, as single points on the r²SCAN structure. The slab and the free atoms are each neutral, and each the lowest that a few starting spins led to. The other methods start from r²SCAN's electronic states, and only rVV10 has long-range dispersion. Nothing relaxes, so it's more than a desorption energy. It can't be measured."], "members": [{"member": "1 in the cell, or 0.7 per nm²: F from atom 95, with 2 bonds to Mg", "note": "Its own record lists doubts.", "r²SCAN": 6.91, "r²SCAN+rVV10": 6.93, "PBEsol": 7.02, "RPBE": 6.53, "HSE06": 6.7}, {"member": "8 in the cell, or 5.7 per nm²: F from atom 67, with 3 bonds to Mg", "note": "Its own record lists doubts.", "r²SCAN": 7.66, "r²SCAN+rVV10": 7.71, "PBEsol": 7.76, "RPBE": 7.13, "HSE06": 7.39}], "agreement": {"margin": 0.1, "all methods": {"on_each_member's_sign": {"agree": 2, "disagree": 0}, "on_each_pair's_order": {"agree": 1, "disagree": 0}}, "r²SCAN+rVV10 against r²SCAN": {"on_each_member's_sign": {"agree": 2, "disagree": 0}, "on_each_pair's_order": {"agree": 1, "disagree": 0}, "mean_difference": 0.035, "mean_absolute_difference_as_percent_of_the_mean_size": 0.5, "mean_absolute_difference_in_changes_between_members_as_percent_of_their_mean_size": 4.0}, "PBEsol against r²SCAN": {"on_each_member's_sign": {"agree": 2, "disagree": 0}, "on_each_pair's_order": {"agree": 1, "disagree": 0}, "mean_difference": 0.105, "mean_absolute_difference_as_percent_of_the_mean_size": 1.4, "mean_absolute_difference_in_changes_between_members_as_percent_of_their_mean_size": 1.3}, "RPBE against r²SCAN": {"on_each_member's_sign": {"agree": 2, "disagree": 0}, "on_each_pair's_order": {"agree": 1, "disagree": 0}, "mean_difference": -0.455, "mean_absolute_difference_as_percent_of_the_mean_size": 6.2, "mean_absolute_difference_in_changes_between_members_as_percent_of_their_mean_size": 20.0}, "HSE06 against r²SCAN": {"on_each_member's_sign": {"agree": 2, "disagree": 0}, "on_each_pair's_order": {"agree": 1, "disagree": 0}, "mean_difference": -0.24, "mean_absolute_difference_as_percent_of_the_mean_size": 3.3, "mean_absolute_difference_in_changes_between_members_as_percent_of_their_mean_size": 8.0}}}]}